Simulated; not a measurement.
{"material": "amorphous Al₇₃B₁₅Ca₁₂ oxide", "family": "silicate glasses and oxynitrides", "design": {"base": "Al", "second": "B", "second_percent": 15, "third": "Ca", "third_percent": 12, "fourth": null, "fourth_percent": 0, "nitrogen": 0}, "nominal_atomic_percent": {"Al": 29.92, "B": 6.15, "Ca": 4.92, "O": 59.02}, "method": "One cell of this glass, which learned potentials quenched from the melt and DFT then relaxed. One cell's values scatter about the glass's. Springs kept the hot anions from pairing. So fast a quench leaves more disorder than a real glass has, and the composition may really crystallise or unmix. VASP then calculated the cells in r²SCAN+rVV10 at one k-point, without spin. A cell counts as relaxed if no force is over 0.15 eV/Å. A learned potential proposes how the ions follow a strain or a field, and directions in which it slides are pinned. That can leave one cell's modulus a fifth too high. The moduli are Voigt's averages, an upper bound. Neighbours are counted within 1.32 times the cation's usual distance to its three nearest anions, and their means are over the cations. The mean bond length averages each kind of bond's median. The formation energy is from the elements' crystals and molecules, whose runs had their own cutoff and k-meshes, with no correction. The electrons' responses are plain r²SCAN's. The spectrum is of independent electrons on a finer mesh, with the empty bands raised by HSE06's shift. Tauc's line is fitted where α is 30,000 to 200,000 per cm, and no gap is given where it ends well below the cells' lowest transitions. The index is at 633 nm, from ε∞ in a finite field, with that spectrum's dispersion.", "check_against_measurements": {"summary": "Against measurements on dense films and bulk glasses of oxides and oxynitrides, this method's mean error, and its root-mean-square error in a change, were: density 1% low and 5% (45 cases); Young's modulus 18% low and 21% (29 cases); index 1% high and 3% (34 cases); dielectric constant κ 3% low and 37% (76 cases); Tauc gap 13% low and 23% (31 cases, and 1 with no value). Over amorphous materials of all sorts, they were 1% high and 2% for 50 bond lengths, and 1% high and 13% for 53 coordination numbers. No formation energy or thermal conductivity was compared.", "properties": {"density": {"bar": "met", "least_change_taken_as_resolved": "12%"}, "Young's modulus": {"bar": "missed, with an error in a change of 21% (23% among films), against a bar of 11% and 64% for predicting no change", "least_change_taken_as_resolved": "26%"}, "refractive index": {"bar": "missed, with an error in a change of 4.1% among films, against a bar of 3.5% and 19% for predicting no change", "least_change_taken_as_resolved": "7%"}, "dielectric constant κ": {"bar": "missed, with an error in a change of 37% (45% among films), against a bar of 15% and 90% for predicting no change", "least_change_taken_as_resolved": "45%"}, "Tauc gap": {"bar": "missed, with an error in a change of 23%, against a bar of 9% and 39% for predicting no change", "least_change_taken_as_resolved": "26%"}, "mean bond length": {"bar": "missed, with an error in a change of 2.7% among films, against a bar of 2% and 22% for predicting no change", "least_change_taken_as_resolved": "4%"}, "mean coordination number": {"bar": "missed, with an error in a change of 13% (15% among films), against a bar of 10% and 69% for predicting no change", "least_change_taken_as_resolved": "17%"}}}, "atoms_in_the_cell": {"Al": 30, "B": 6, "Ca": 5, "O": 59}, "density_g_per_cm3": 2.983, "youngs_modulus_gpa": 113.007, "mean_coordination": 4.683, "mean_bond_length_angstrom": 1.917, "formation_energy_ev_per_atom": -3.156, "static_dielectric_constant": 8.394, "refractive_index": 1.659, "tauc_gap_ev": 6.237, "bulk_modulus_gpa": 89.635, "shear_modulus_gpa": 43.805, "electronic_dielectric_constant": 2.714, "hse06_gap_between_levels_at_gamma_ev": 5.787, "failures": [], "structure_from_the_learned_potential": {"cubic_cell_side_angstrom": 10.405, "positions_angstrom": {"Al": [[6.235, 5.473, 9.985], [4.603, 4.301, 7.81], [8.385, 3.723, 10.269], [4.479, 3.921, 4.748], [9.762, 3.649, 2.597], [3.22, 2.798, 1.805], [3.636, 0.966, 4.407], [6.451, 6.088, 4.67], [5.161, 7.025, 1.513], [10.368, 3.685, 5.145], [6.383, 2.528, 1.327], [5.757, 1.7, 6.431], [7.174, 2.948, 4.117], [2.233, 5.098, 2.998], [0.847, 0.579, 5.533], [6.498, 6.94, 7.405], [0.738, 9.634, 10.204], [6.246, 10.216, 3.105], [0.476, 3.914, 8.106], [8.751, 2.131, 6.821], [7.304, 5.493, 2.279], [8.646, 8.66, 8.713], [0.449, 8.984, 3.289], [8.542, 7.912, 3.753], [2.327, 5.513, 6.019], [0.668, 2.152, 10.052], [1.118, 1.063, 2.301], [3.52, 8.301, 9.286], [6.268, 9.275, 10.058], [3.117, 5.187, 10.366]], "B": [[8.297, 4.97, 7.696], [1.775, 6.389, 8.448], [9.764, 8.824, 6.169], [2.533, 7.608, 2.738], [8.516, 0.935, 9.6], [4.98, 9.825, 7.779]], "Ca": [[3.835, 8.437, 5.345], [8.678, 0.141, 1.777], [3.561, 1.801, 9.121], [10.272, 6.551, 0.679], [3.769, 10.062, 1.424]], "O": [[2.066, 8.498, 3.674], [9.879, 8.315, 4.864], [7.492, 9.256, 3.754], [7.984, 1.854, 0.271], [2.566, 0.465, 5.64], [2.706, 6.051, 4.449], [10.282, 2.039, 5.888], [5.78, 7.209, 5.824], [6.783, 3.805, 2.545], [10.033, 3.511, 9.757], [9.571, 8.16, 2.348], [10.072, 0.669, 9.963], [10.179, 2.125, 1.898], [6.172, 4.35, 4.942], [3.776, 7.85, 2.273], [0.939, 9.824, 1.582], [2.701, 1.479, 2.999], [5.265, 2.699, 7.737], [6.216, 9.834, 1.37], [2.052, 1.733, 0.692], [5.345, 0.013, 6.622], [8.045, 6.243, 3.813], [6.944, 6.548, 0.858], [4.842, 8.2, 0.042], [5.737, 6.307, 3.054], [5.538, 5.719, 8.337], [7.978, 9.985, 9.788], [8.887, 3.496, 4.145], [0.758, 4.199, 3.576], [6.972, 8.0, 8.78], [8.102, 5.116, 9.053], [3.795, 4.548, 6.264], [6.914, 1.47, 2.935], [8.786, 8.392, 6.999], [3.605, 3.907, 3.247], [2.562, 6.789, 9.564], [4.253, 8.646, 7.713], [4.759, 2.18, 5.005], [7.766, 5.815, 6.815], [7.356, 2.021, 5.75], [2.193, 6.777, 7.223], [8.929, 4.731, 1.456], [5.241, 10.375, 9.022], [1.723, 6.646, 2.14], [4.673, 2.081, 1.085], [4.666, 5.616, 0.558], [1.399, 2.429, 8.456], [6.601, 3.814, 0.036], [8.393, 1.397, 8.3], [2.29, 4.316, 1.25], [10.111, 8.31, 9.65], [3.401, 4.128, 9.046], [0.36, 0.295, 3.819], [0.195, 9.79, 6.588], [0.774, 5.558, 8.79], [0.99, 4.436, 6.348], [4.633, 10.101, 3.738], [2.432, 9.592, 9.744], [9.12, 3.888, 7.239]]}}, "structure_relaxed_by_dft": {"cubic_cell_side_angstrom": 10.397, "positions_angstrom": {"Al": [[6.241, 5.471, 9.967], [4.588, 4.3, 7.799], [8.379, 3.72, 10.266], [4.482, 3.915, 4.744], [9.756, 3.647, 2.596], [3.218, 2.798, 1.812], [3.628, 0.962, 4.412], [6.453, 6.078, 4.664], [5.166, 7.024, 1.508], [10.364, 3.683, 5.141], [6.377, 2.523, 1.324], [5.756, 1.697, 6.426], [7.174, 2.941, 4.111], [2.228, 5.099, 2.989], [0.843, 0.582, 5.542], [6.487, 6.939, 7.396], [0.74, 9.619, 10.203], [6.237, 10.203, 3.112], [0.484, 3.908, 8.102], [8.744, 2.131, 6.817], [7.299, 5.484, 2.272], [8.638, 8.644, 8.71], [0.453, 8.981, 3.284], [8.54, 7.9, 3.749], [2.323, 5.522, 6.003], [0.67, 2.148, 10.053], [1.118, 1.065, 2.308], [3.518, 8.291, 9.283], [6.262, 9.275, 10.054], [3.116, 5.19, 10.359]], "B": [[8.296, 4.973, 7.69], [1.757, 6.393, 8.436], [9.753, 8.811, 6.167], [2.538, 7.602, 2.742], [8.514, 0.93, 9.597], [4.977, 9.814, 7.769]], "Ca": [[3.831, 8.429, 5.333], [8.658, 0.14, 1.786], [3.562, 1.808, 9.128], [10.244, 6.544, 0.679], [3.76, 10.054, 1.426]], "O": [[2.07, 8.501, 3.674], [9.878, 8.305, 4.857], [7.482, 9.238, 3.755], [7.976, 1.851, 0.277], [2.562, 0.449, 5.641], [2.699, 6.07, 4.432], [10.275, 2.042, 5.886], [5.776, 7.2, 5.813], [6.788, 3.796, 2.541], [10.026, 3.504, 9.75], [9.561, 8.167, 2.34], [10.066, 0.663, 9.965], [10.173, 2.124, 1.894], [6.175, 4.341, 4.933], [3.781, 7.841, 2.268], [0.958, 9.816, 1.586], [2.689, 1.492, 3.015], [5.253, 2.701, 7.723], [6.215, 9.828, 1.375], [2.052, 1.733, 0.7], [5.348, 0.008, 6.61], [8.05, 6.228, 3.806], [6.947, 6.546, 0.854], [4.843, 8.196, 0.041], [5.743, 6.3, 3.045], [5.538, 5.707, 8.322], [7.969, 9.969, 9.784], [8.885, 3.491, 4.143], [0.76, 4.198, 3.574], [6.961, 7.99, 8.776], [8.096, 5.118, 9.052], [3.791, 4.559, 6.248], [6.906, 1.464, 2.946], [8.774, 8.371, 6.997], [3.601, 3.91, 3.248], [2.562, 6.781, 9.552], [4.25, 8.632, 7.707], [4.752, 2.175, 5.004], [7.758, 5.814, 6.808], [7.352, 2.018, 5.743], [2.17, 6.784, 7.207], [8.921, 4.725, 1.455], [5.237, 10.369, 9.014], [1.715, 6.648, 2.129], [4.669, 2.071, 1.09], [4.668, 5.622, 0.544], [1.401, 2.416, 8.451], [6.594, 3.811, 0.035], [8.391, 1.391, 8.293], [2.292, 4.312, 1.246], [10.104, 8.3, 9.646], [3.386, 4.136, 9.032], [0.355, 0.297, 3.822], [0.183, 9.788, 6.592], [0.755, 5.559, 8.779], [0.997, 4.431, 6.343], [4.62, 10.096, 3.729], [2.43, 9.582, 9.733], [9.116, 3.885, 7.237]]}}, "run_times": ["melt and quench on the learned potential PET-MAD-S 1.6 (with VASP's single points, to correct its pressure), 6 runs (98 to 100 atoms): 6,062 to 6,881 s each on 4 vCPUs (AMD EPYC).", "r²SCAN+rVV10 relaxation in VASP, 6 runs (98 to 100 atoms): 264 to 755 s each on 16 vCPUs (AMD EPYC, Intel Xeon).", "r²SCAN response to a field in VASP, 4 runs (100 atoms): 774 to 1,437 s each on 16 vCPUs (AMD EPYC).", "r²SCAN+rVV10 force constants in VASP, 4 runs (100 atoms): 456 to 1,082 s each on 16 vCPUs (AMD EPYC, Intel Xeon).", "r²SCAN+rVV10 elastic constants in VASP, 6 runs (98 to 100 atoms): 641 to 942 s each on 16 vCPUs (AMD EPYC, Intel Xeon).", "HSE06 levels in VASP, 4 runs (100 atoms): 110 to 175 s each on 16 vCPUs (AMD EPYC, Intel Xeon).", "r²SCAN optical spectrum in VASP, 4 runs (100 atoms): 367 to 628 s each on 16 vCPUs (AMD EPYC, Intel Xeon)."]}